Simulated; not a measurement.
{"formula": "Nb2PdSn", "space_group": "Immm", "property": "electric field gradients and quadrupole couplings", "method": {"name": "r²SCAN", "program": "our DFT code", "known_error": "In our tests on 74 crystals, 83 quadrupole couplings of various elements lay typically 10% from the measured ones, and within 25% four times in five, though small ones can be far off."}, "notes": ["The gradients are for atoms at rest. Vzz is the tensor's principal value of largest size. A coupling is the size of eQVzz/h, for the isotope's tabulated quadrupole moment Q (Stone, IAEA, INDC(NDS)-0833, 2021).", "Spin–orbit coupling is left out, which can move the gradients at and beside Sn. In our tests it moved some heavy elements' by next to nothing, and Bi's in Bi₂Se₃ by over half.", "The gradient at Pd is what is left of large parts that cancel. In our repeats of gradients over 0.3 × 10²¹ V/m² that passed our other checks, our DFT code's and VASP's sizes differed by over a quarter at 3 of 36 sites of Pd and 12 of 55 of Pt."], "caution": "Some of these results are doubtful; see the notes after them.", "values": {"sites": {"Nb": {"Vzz_1e21_V_per_m2": 3.37, "asymmetry": 0.42, "Vzz_axis": "along c", "isotope": "93Nb", "quadrupole_coupling_size_MHz": 26.1, "highest_NQR_line_MHz": 4.28}, "Pd": {"Vzz_1e21_V_per_m2": -9.2, "asymmetry": 0.11, "isotope": "105Pd", "quadrupole_coupling_size_MHz": 147, "highest_NQR_line_MHz": 43.9}, "Sn": {"Vzz_1e21_V_per_m2": -12.5, "asymmetry": 0.19}}}, "structure": {"cell": {"a": 3.786, "b": 4.104, "c": 9.087}, "sites": [["Nb", "4i", 0, 0, 0.2477], ["Pd", "2b", 0, 0.5, 0.5], ["Sn", "2d", 0.5, 0, 0.5]], "relaxed_in": "r²SCAN", "starting_structure": "a calculated one from the Alexandria database"}, "ground_state": {"method": "r²SCAN", "program": "our DFT code", "energy_above_hull_meV_per_atom": 15, "magnetic_order": "none"}, "notes_on_the_results": {"notes": ["By Löwdin's projections, Nb's d orbitals hold 4.38 electrons, and dxy + dx²−y² − (dxz + dyz)/2 − dz² is +0.19, with z along the axis of Vzz. These counts move charge from anions to cations, so they compare only between sites with like neighbours, and to about 0.03 electron. A positive imbalance makes Vzz more positive, but uneven p orbitals, which aren't counted, often outweigh it.", "At Pd and Sn, a coarser mesh of k-points may change the gradient by up to a quarter, or by 0.04 × 10²¹ V/m² where it is small."]}, "run_times": {"this_property": ["Our DFT code, r²SCAN single point with electric field gradients, 2 runs (4 atoms): 13 s (6,000 k-points) and 31 s (16,000 k-points) on 16 vCPUs (AMD EPYC).", "Our DFT code, r²SCAN single point (4 atoms, 3,072 k-points): 31 s on 4 vCPUs (AMD EPYC).", "Together these used 14 vCPU-minutes."]}}